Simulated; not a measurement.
{"formula": "La6ZnGe2", "space_group": "Immm", "property": "orbital make-up of the electronic states", "method": {"name": "r²SCAN, with Löwdin's projections of the states", "program": "our DFT code", "known_error": "In our tests on 61 crystals, our DFT code and VASP agreed within 0.05 eV on a centre and 1 point on a share nine times in ten, but another choice of orbitals often changes a share by 10 to 60% of itself, and typically moves a centre by 0.1 eV, or by 0.3 for an early metal's d and 0.7 for a metal's p."}, "notes": ["Our DFT code projects the states on free atoms' orbitals, made orthogonal by Löwdin's method, and our own script averages over energy, so counts and shares are approximate.", "A shell's centre is the mean energy of the middle 80% of its filled states, over all its element's atoms, and its marks are the means around their 10% and 90% points. Its count includes its share of the bonds, so a formally empty shell has one too.", "In our tests against measurement (in arXiv:1505.05245 and arXiv:2007.11150), r²SCAN put the d states of Zn and Cd 1.6 to 3.2 eV too high.", "Energies are from the Fermi level, and states are counted down to −12 eV, or −17 for La 5d, Zn 3d, Ge 4s and Ge 4p. A shell may have gaps between its marks, so its centre is a mean and needn't be a level. Weight in a distant band can pull a mark far out, and the centre too.", "Densities of states are of both spins, and are converged to about 5%, except beside narrow peaks and in dips. Those at the Fermi level are averaged over about 0.1 eV, so beside a steep edge they take in its tail.", "The rest of the states lies in shells that aren't named, such as most elements' outer s, or in no orbital, as between the atoms. Most metals' empty p shells aren't projected on, so their neighbours' counts and shares take in part of that weight.", "The d shell of La is wide enough to take in part of the neighbours' states, so its weight in the filled states and at the Fermi level can be too high.", "The f shell of La is empty in the free atom, so its count is mixed in from other states, and its weight in the filled states and at the Fermi level depends much on the projection."], "structure": {"cell": {"a": 10.083, "b": 10.479, "c": 10.6}, "sites": [["La", "8l", 0, 0.1933, 0.2586], ["La", "8m", 0.296, 0, 0.3347], ["La", "8n", 0.2642, 0.1687, 0], ["Zn", "2a", 0, 0, 0], ["Zn", "2c", 0.5, 0.5, 0], ["Ge", "4g", 0, 0.3386, 0], ["Ge", "4j", 0.5, 0, 0.1188]], "relaxed_in": "r²SCAN", "starting_structure": "a calculated one from the Alexandria database"}, "values": {"filled_shells": {"La 5d": {"electrons_per_atom": 2.2, "centre_eV": -1.27, "lower_mark_eV": -4.2, "upper_mark_eV": -0.2}, "La 4f": {"electrons_per_atom": 0.1, "centre_eV": -1.01, "lower_mark_eV": -3.3, "upper_mark_eV": -0.2}, "Zn 3d": {"electrons_per_atom": 9.9, "centre_eV": -6.95, "lower_mark_eV": -7.2, "upper_mark_eV": -6.7}, "Ge 4s": {"electrons_per_atom": 1.3, "centre_eV": -8.05, "lower_mark_eV": -9.5, "upper_mark_eV": -6.3}, "Ge 4p": {"electrons_per_atom": 2.9, "centre_eV": -2.0, "lower_mark_eV": -3.3, "upper_mark_eV": -0.8}}, "states_at_the_fermi_level_per_eV_per_atom": 0.84, "mean_states_per_eV_per_atom_in_ranges_from_the_fermi_level": {"−1.5 to 0 eV": 0.94, "−0.3 to 0 eV": 0.98, "0 to 0.3 eV": 0.96, "0 to 1.5 eV": 1.33}, "shares_at_the_fermi_level_percent": {"La 5d": 76, "La 4f": 7, "Ge 4p": 5, "the rest": 12}, "states_at_the_fermi_level_per_eV_per_atom_of_its_element": {"La 5d": 0.96, "La 4f": 0.083, "Zn 3d": 0.016, "Ge 4s": 0.011, "Ge 4p": 0.19}}, "ground_state": {"method": "r²SCAN", "program": "our DFT code", "energy_above_hull_meV_per_atom": 67, "magnetic_order": "none"}, "notes_on_the_results": {"notes": ["Within 1.5 eV of the Fermi level the density of states, per eV and atom and averaged over about 0.1 eV, is highest (2.26) at the upper end of that range. Within 1.5 eV of the Fermi level it is lowest (0.81) at −1.15 eV."]}, "run_times": {"this_property": ["Our DFT code, r²SCAN single point with density of states (18 atoms, 5×5×5 k-mesh, 9×9×9 k-mesh for the density of states): 80 s on 16 vCPUs (AMD EPYC)."]}}